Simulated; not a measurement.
{"formula": "Li2PtH6", "space_group": "Fm-3m", "property": "lattice thermal conductivity", "of": {"temperature_K": 600}, "method": {"name": "the phonons' Boltzmann equation with three-phonon, four-phonon and isotope scattering, and wave-like tunnelling between branches, on forces from r²SCAN", "program": "The DFT code, phono3py 4.13 and FourPhonon 1.3, with our own scripts for the force constants", "known_error": "In our tests near 300 K, some in PBEsol, crystals that were too anharmonic for this method or had imaginary modes came out at 0.3 to 4 times the measured value."}, "notes": ["The crystal is taken as perfectly ordered, and any mixing of its elements on one kind of site, as in a solid solution, would usually lower the conductivity, and greatly if their masses differ widely.", "Wavevectors q are in the reciprocal axes of the conventional cell.", "The values leave out spin–orbit coupling.", "The remaining notes are on the crystal's structure and ground state.", "The gap in r²SCAN is typically 20 to 30% too narrow, by our tests."], "caution": "Some of these results are doubtful; see the notes after them.", "structure": {"cell": {"a": 6.692}, "sites": [["Li", "8c", 0.25, 0.25, 0.25], ["Pt", "4a", 0, 0, 0], ["H", "24e", 0.2436, 0, 0]], "relaxed_in": "r²SCAN", "starting_structure": "a calculated one from the Materials Project"}, "values": {"conductivity_W_per_m_K": null}, "ground_state": {"method": "r²SCAN", "program": "dft", "energy_above_hull_meV_per_atom": 0, "magnetic_order": "none"}, "notes_on_the_results": {"notes": ["The conductivity isn't settled, since at 600 K the calculated widths of its phonons are on average 80.9% of their frequencies, counting none as over 100%, and we trust this perturbation theory only up to 8%. Without four-phonon scattering, whose calculated rates are unsure once they are so high, the mean width would be 15.4%. The fitted force constants give no imaginary phonon.", "The solution itself came to 2.27 W/(m K), as a mean over directions. That and the figures below may be far off, and count as no values. In our tests, crystals that were too anharmonic mostly came out at 0.4 to 0.9 times their measured conductivities, but CuI at 4 times. The force constants were fitted to the forces in 56 randomly displaced supercells, with Born charges found by perturbation theory with r²SCAN.", "The heat capacity is 3.56 MJ/(m³ K). In displacements as large as classical thermal motion's, the cubic forces are 27% of the harmonic ones. The strongest bonds set that figure, which says little of a loosely held atom. Over all the modes, most of which carry little heat, the phonons' widths are on average 80.9% of their frequencies, and would be 15.4% without four-phonon scattering. Four-phonon collisions make 32% of the scattering of those that carry the heat.", "Half of the heat is carried by phonons below 51 cm⁻¹, and nine tenths below 85, in a spectrum that reaches 2208 and whose widest gap runs from 912 to 1846. Half is carried by free paths of over 1.3 nm, in modes that hold 1.1% of the heat capacity. Half is carried by phonons that are faster than 2.0 km/s, and half by those that live longer than 0.60 ps. These medians follow whichever modes still carry the heat, so more scattering can raise them.", "By frequency, 11% of the heat is carried below 20 cm⁻¹, and from there, in steps of 10 cm⁻¹, the shares are 13, 15, 10, 14, 13, 9, 8 and 3%, with 4% above 100. By branch, counted from the lowest at each wavevector, the first 6 carry 27, 42, 26, 0, 0 and 0%, and the other 21 together 3%.", "These are the 8 modes with the largest shares of the heat on this mesh of 1,331 wavevectors, each with its number of equivalent wavevectors, its frequency, speed and lifetime, and their joint share: branch 2 at q = (1/11, 1/11, 1/11), ×8, 17 cm⁻¹, 2.1 km/s, 4.7 ps, 5.5%; branch 1 at q = (1/11, 1/11, 1/11), ×8, 17 cm⁻¹, 2.1 km/s, 4.7 ps, 5.5%; branch 2 at q = (3/11, 1/11, 1/11), ×24, 34 cm⁻¹, 2.0 km/s, 1.8 ps, 4.1%; branch 3 at q = (1/11, 1/11, 1/11), ×8, 30 cm⁻¹, 3.6 km/s, 1.1 ps, 3.7%; branch 1 at q = (2/11, 0, 0), ×6, 22 cm⁻¹, 2.3 km/s, 3.5 ps, 3.4%; branch 2 at q = (2/11, 0, 0), ×6, 22 cm⁻¹, 2.3 km/s, 3.5 ps, 3.4%; branch 2 at q = (2/11, 2/11, 0), ×12, 31 cm⁻¹, 2.3 km/s, 1.9 ps, 3.1%; branch 3 at q = (3/11, 1/11, 1/11), ×24, 52 cm⁻¹, 3.0 km/s, 0.61 ps, 3.1%. The modes nearest Γ also stand for the longer waves that the mesh misses, so their shares, and those of the lowest frequencies, depend on the mesh. The four-phonon rates are sampled at random, so the lifetime and share of a mode that is scattered mostly that way can be far off.", "It would be 27% higher without four-phonon scattering, the same with one isotope of each element, and the same by relaxation times, which treat every collision as resisting the flow. Tunnelling between modes gives 90% of it, or 2.0 W/(m K), which is left out of the shares of the heat above. In grains of 100 nm, whose walls scatter every phonon, it is 2.27 W/(m K), or 100% as much. That includes 2.0 W/(m K) of tunnelling, which was calculated again with the walls' scattering added to the modes' widths. Of the heat in those grains, tunnelling aside, half is carried below 51 cm⁻¹ and nine tenths below 85, and the lowest three branches carry 96%. Tunnelling isn't calculated again for the mean values without four-phonon scattering and with one isotope of each element, but is held at 2.0 W/(m K).", "By the fitted force constants, the lowest optical mode at Γ is 73 cm⁻¹, with 100% of its kinetic energy on H; and the lowest mode of the waves that double the cell, at L, is 57 cm⁻¹, moving the atoms mostly across the wavevector, with 96% of its kinetic energy on Pt. A mode can be low because its atoms are heavy, so these shares needn't show which atom is held most loosely.", "At 600 K its phonons are strongly damped. Heat then also shifts their frequencies, which is left out, and can change the value by a third or more. The widths and the four-phonon share may be too high, and the conductivity too low, since the crystal has stiff bonds, with phonons up to 2208 cm⁻¹, and where such bonds swing, as in a molecular ion, this method can overstate four-phonon scattering. Hydrogen's zero-point motion is large, and its effect on the force constants is left out. In our test, r²SCAN gave LiH 1.5 times its measured conductivity, and NaH 3 times a pressed pellet's.", "In its harmonic spectrum, by frozen waves, a mode at Γ or on the zone's boundary is too soft, beside the calculation's noise, to be sure of its frequency or that it's real."]}, "run_times": {"this_property": ["Drawing of randomly displaced supercells: 2 s on 4 vCPUs (AMD EPYC).", "r²SCAN single point, 56 runs: from 8 s (27 atoms, 24 k-points) to 15 s (45 atoms, 16 k-points) on 4 vCPUs (AMD EPYC), summing to 11 min.", "r²SCAN single point, 4 runs (45 atoms): from 6 s (24 k-points) to 10 s (50 k-points) on 16 vCPUs (AMD EPYC), summing to 32 s.", "r²SCAN DFPT permittivity and Born charges with their ground state (9 atoms, 5×5×5 k-mesh, further k-points of its own for the field's response): 6 s on 4 vCPUs (AMD EPYC).", "phono3py and FourPhonon, phonon Boltzmann transport with three-phonon scattering and randomly sampled four-phonon processes, after a fit of force constants to given forces (9 atoms, 1,331 three-phonon q-points): 60 s on 16 vCPUs (AMD EPYC).", "Together these used 67 vCPU-minutes."]}}